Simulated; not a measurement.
{"formula": "Ca4ZrTi3Ge4O20", "space_group": "P-1", "property": "orbital make-up of the electronic states", "method": {"name": "r²SCAN, with Löwdin's projections of the states", "program": "our DFT code", "known_error": "In our tests on 61 crystals, our DFT code and VASP agreed within 0.05 eV on a centre and 1 point on a share nine times in ten, but another choice of orbitals often changes a share by 10 to 60% of itself, and typically moves a centre by 0.1 eV, or by 0.3 for an early metal's d and 0.7 for a metal's p."}, "notes": ["Our DFT code projects the states on free atoms' orbitals, made orthogonal by Löwdin's method, and our own script averages over energy, so counts and shares are approximate.", "A shell's centre is the mean energy of the middle 80% of its filled states, over all its element's atoms, and its marks are the means around their 10% and 90% points. Its count includes its share of the bonds, so a formally empty shell has one too.", "What a shell has below the lowest energy that is counted, as in the 2s bands of N, O and F, is left out, so its count can be short.", "Energies are from the valence-band top, and states are counted down to −12 eV, or −17 for Ge 4s. A shell may have gaps between its marks, so its centre is a mean and needn't be a level. Weight in a distant band can pull a mark far out, and the centre too.", "The shares of the highest filled and the lowest empty state are means over any states that are degenerate with them. Those within 0.3 eV can differ, since a flatter band nearby can outweigh that state.", "The rest of the states lies in shells that aren't named, such as most elements' outer s, or in no orbital, as between the atoms. Most metals' empty p shells aren't projected on, so their neighbours' counts and shares take in part of that weight.", "The empty d shell of Ca is projected on for the shares, and not for the counts.", "The d shell of Ca is wide enough to take in part of the neighbours' states, so its weight in the filled states can be too high.", "The remaining notes are on the crystal's structure and ground state.", "In a wide-gap oxide of Ti, V, Nb, Ta, Mo or W, the gap in r²SCAN is typically 0 to 15% below the measured edge of absorption, by our tests."], "values": {"filled_shells": {"Zr 4d": {"electrons_per_atom": 1.7, "centre_eV": -3.05, "lower_mark_eV": -5.0, "upper_mark_eV": -1.3}, "Ti 3d": {"electrons_per_atom": 1.9, "centre_eV": -2.93, "lower_mark_eV": -4.7, "upper_mark_eV": -1.1}, "Ge 4s": {"electrons_per_atom": 0.5, "centre_eV": -6.81, "lower_mark_eV": -7.0, "upper_mark_eV": -6.0}, "Ge 4p": {"electrons_per_atom": 1.0, "centre_eV": -4.0, "lower_mark_eV": -4.6, "upper_mark_eV": -2.2}, "O 2p": {"electrons_per_atom": 5.0, "centre_eV": -2.14, "lower_mark_eV": -4.7, "upper_mark_eV": -0.6}}, "shares_within_0.3_eV_of_the_valence_band_top_percent": {"O 2p": 95, "Ti 3d": 2, "Ca 3d": 1, "the rest": 2}, "shares_within_0.3_eV_of_the_conduction_band_bottom_percent": {"Ti 3d": 83, "O 2p": 9, "Ge 4s": 2, "Ge 4p": 2, "Zr 4d": 1, "Ca 3d": 1, "the rest": 2}, "shares_of_the_highest_filled_state_percent": {"O 2p": 96, "Ti 3d": 1, "Ca 3d": 1, "the rest": 2}, "shares_of_the_lowest_empty_state_percent": {"Ti 3d": 79, "O 2p": 6, "Ge 4s": 6, "Zr 4d": 4, "Ge 4p": 1, "Ca 3d": 1, "the rest": 3}}, "structure": {"cell": {"a": 6.667, "b": 8.081, "c": 7.926, "alpha": 68.1, "beta": 85.53, "gamma": 87.7}, "sites": [["Ca", "2i", 0.1543, 0.1894, 0.526], ["Ca", "2i", 0.3625, 0.3132, 0.9561], ["Zr", "1a", 0, 0, 0], ["Ti", "1h", 0.5, 0.5, 0.5], ["Ti", "2i", 0.25, 0.7503, 0.7436], ["Ge", "2i", 0.1278, 0.5531, 0.1946], ["Ge", "2i", 0.3805, 0.9413, 0.3081], ["O", "2i", 0.0275, 0.3483, 0.2132], ["O", "2i", 0.0458, 0.2726, 0.8349], ["O", "2i", 0.147, 0.946, 0.7917], ["O", "2i", 0.1876, 0.8885, 0.4837], ["O", "2i", 0.2376, 0.4981, 0.402], ["O", "2i", 0.2815, 1.0048, 0.0956], ["O", "2i", 0.3087, 0.605, 0.0084], ["O", "2i", 0.366, 0.5581, 0.6897], ["O", "2i", 0.4543, 0.2402, 0.6623], ["O", "2i", 0.4718, 0.1461, 0.3019]], "relaxed_in": "r²SCAN", "starting_structure": "a calculated one from the Materials Project"}, "ground_state": {"method": "r²SCAN", "program": "our DFT code", "energy_above_hull_meV_per_atom": 5, "magnetic_order": "none"}, "run_times": {"this_property": ["Our DFT code, r²SCAN single point with density of states, 2 runs (32 atoms, 4×4×4 k-mesh, 576-point k-mesh for the density of states): 1.9 min each on 16 vCPUs (AMD EPYC).", "Of these, the runs added for the analysis of the shells (methods run: r²SCAN) used 30 vCPU-minutes.", "Of these, the runs added for the analysis of the band edges (methods run: r²SCAN) used 31 vCPU-minutes.", "A calculation may also rest on runs that weren't added for it."]}}